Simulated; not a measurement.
{"formula": "Cs3LaNp2Se6", "space_group": "C2/m", "property": "effective masses", "method": {"name": "r²SCAN+rVV10 without spin–orbit coupling or phonons, as the bare bands' conductivity masses, averaged over each edge's carriers at 300 K", "program": "The DFT code and BoltzTraP2 26.3.1", "known_error": "We have no test on magnets or on f bands, whose masses depend strongly on the functional."}, "notes": ["A carrier's mass is the harmonic mean over directions.", "The distance to the next band is the least at one k-point, among the states within 0.1 eV of the edge.", "A density-of-states mass is that of one band with both spins which would hold as many carriers.", "The moments are held in their order, which a real crystal may have lost at 300 K. Another order, even of nearly the same energy, can halve or double a heavy mass.", "In reality an actinide's 5f bands are much changed by spin–orbit coupling and by correlation, which are left out, so the figures for any edge that is made of them are only a rough guide.", "Coordinates of k are in the reciprocal axes of the conventional cell.", "The remaining notes are on the crystal's structure and ground state.", "A partly filled 5f shell has several states in r²SCAN, and a calculation can end in one that is up to 0.1 eV per atom above the lowest, with another gap and another ranking of the magnetic orders.", "The ground state's moments on neptunium are the spins alone, without the orbital moments that spin–orbit coupling brings. The real moments on neptunium, and their order, may be quite different, or they may vanish.", "r²SCAN puts the filled 5f levels of neptunium too high and the empty ones too low, so the real gap may be much wider than r²SCAN's.", "With spin–orbit coupling a gap in r²SCAN+rVV10 is usually too narrow, so it needn't be nearer the real one than the gap without.", "r²SCAN+rVV10 can choose the wrong magnetic order, or give one to a crystal that really has none."], "caution": "Some of these results are doubtful; see the notes after them.", "values": {"electron_mass_mₑ": 0.45, "electron_masses_by_direction_mₑ": {"along b": 0.39, "along a": 0.39, "normal to the ab plane": 0.65}, "electron_density_of_states_mass_mₑ": 0.71, "effective_density_of_conduction_states_at_300_K_per_cm3": 1.5e+19, "conduction_bottom_at": "zone-boundary point k = (0, 1, 0)", "distance_to_the_next_conduction_band_of_its_spin_eV": 0.35, "distance_to_the_conduction_bottom_of_the_other_spin_eV": 0.25, "hole_mass_mₑ": 1.3, "hole_masses_by_direction_mₑ": {"along a": 0.93, "along b": 0.94, "normal to the ab plane": 11}, "hole_density_of_states_mass_mₑ": 1.5, "effective_density_of_valence_states_at_300_K_per_cm3": 4.7e+19, "valence_top_at": "Γ", "distance_to_the_next_valence_band_of_its_spin_eV": 0.0, "distance_to_the_valence_top_of_the_other_spin_eV": 1.63}, "structure": {"cell": {"a": 7.595, "b": 13.156, "c": 8.681, "beta": 106.96}, "sites": [["Cs", "2a", 0, 0, 0], ["Cs", "4g", 0, 0.3347, 0], ["La", "2d", 0, 0.5, 0.5], ["Np", "4h", 0, 0.1668, 0.5], ["Se", "4i", 0.2248, 0, 0.6902], ["Se", "8j", 0.233, 0.3307, 0.6909]], "relaxed_in": "r²SCAN+rVV10", "starting_structure": "a calculated one from the Alexandria database"}, "ground_state": {"method": "r²SCAN+rVV10", "program": "dft", "energy_above_hull_meV_per_atom": 1, "magnetic_order": "ferromagnetic", "kind_of_order_is_decided_in_this_method": false}, "notes_on_the_results": {"notes": ["Two bands of one spin meet at the valence top, to within 5 meV.", "The gap of these bands, 0.77 eV, is well under HSE06's, 1.63, so their edges may be other states than the real ones, or have other shapes.", "The remaining notes are on the crystal's structure and ground state.", "The magnetic order is undecided, since the lowest states are too close to rank with confidence.", "The gap depends on the order: in r²SCAN+rVV10 and on the same k-points, another state, with opposed spins and no net moment, has a gap that is 0.12 eV wider."]}, "run_times": {"this_property": ["r²SCAN+rVV10 single point with band energies, 6 runs (12 atoms, 120 k-points, spin-polarised): from 58 s (bands at 262 k-points) to 3.2 min (bands at 294 k-points) on 16 vCPUs, summing to 12 min.", "BoltzTraP2, band interpolation and Boltzmann transport (12 atoms, 8 bands, 668 irreducible k-points): 41 s on 4 vCPUs (AMD EPYC).", "Together these used 3.1 vCPU-hours."]}}